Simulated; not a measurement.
{"formula": "CaY2", "space_group": "I4/mmm", "property": "Bader charges", "method": {"name": "r²SCAN, with Bader's analysis of the density", "program": "our DFT code", "known_error": "In our tests on over 100 crystals, our DFT code's and VASP's mean charges of an element differed by 0.01 e in the median, and by about 0.3 e at most, in perchlorates, where our DFT code's match a calculation with all the electrons."}, "notes": ["A Bader charge is not an oxidation state: in a salt it's usually smaller, and in an alloy it also counts how the atoms share the space.", "Our own script averages the atoms' charges, and gives any maximum of the density on a bond between two like atoms of a non-metal or metalloid to those atoms.", "Electrons between the atoms, as in an electride, count as an atom's unless the density has a maximum there.", "The remaining notes are on the crystal's structure and ground state.", "r²SCAN can give a metal moments that are too large, or that the real one lacks, and can choose the wrong order."], "caution": "The crystal's structure or ground state is in some doubt; see the notes after the results.", "values": {"mean_charges_e": {"Ca": 1.03, "Y": -0.29}, "mean_basin_volumes_Å3": {"Ca": 21.0, "Y": 41.6}, "electrons_outside_the_atoms_per_formula_unit": 0.45}, "structure": {"cell": {"a": 3.78, "c": 15.215}, "sites": [["Ca", "2a", 0, 0, 0], ["Y", "4e", 0, 0, 0.3227]], "relaxed_in": "r²SCAN", "starting_structure": "a calculated one from the Alexandria database"}, "ground_state": {"method": "r²SCAN", "program": "our DFT code", "energy_above_hull_meV_per_atom": 96, "magnetic_order": "ferromagnetic"}, "notes_on_the_results": {"notes": ["The density has maxima away from the nuclei, whose 0.45 electrons per formula unit belong to no atom.", "The basins leave out 4% of the cell, where the density is under 0.001 electrons per bohr³ or belongs to no atom.", "The remaining notes are on the crystal's structure and ground state.", "Another structure of this formula, one built by analogy in space group C2/m, lies 43 meV per atom below the crystal."]}, "run_times": {"this_property": ["Our DFT code, r²SCAN single point with Bader charges (3 atoms, 1,944 k-points, spin-polarised): 34 s on 4 vCPUs (AMD EPYC)."]}}